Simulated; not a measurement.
{"formula": "Li3MnO2F2", "space_group": "Cmmm", "property": "altermagnetism and spin splitting", "method": {"name": "r²SCAN+U (U = 1.7 eV on Mn)", "program": "dft", "known_error": "Its classing of a given order agreed with a second analysis for all 137 antiferromagnets in our tests, so it is as sure as the calculated order and structure."}, "notes": ["The remaining notes are on the crystal's structure and ground state.", "In our tests on oxides, the gap in r²SCAN with a U missed measured ones by 0.5 eV on average, and was about as often too wide as too narrow.", "r²SCAN+U can choose the wrong magnetic order, or give one to a crystal that really has none."], "caution": "The crystal's structure or ground state is in some doubt; see the notes after the results.", "structure": {"cell": {"a": 5.701, "b": 8.71, "c": 2.805}, "sites": [["Li", "2a", 0, 0, 0], ["Li", "4f", 0.25, 0.25, 0.5], ["Mn", "2b", 0.5, 0, 0], ["O", "4h", 0.272, 0, 0.5], ["F", "4i", 0, 0.2394, 0]], "relaxed_in": "r²SCAN+U (U = 1.7 eV on Mn)", "starting_structure": "a calculated one from the Materials Project"}, "values": {"is_altermagnet": false, "largest_spin_moment_within_a_sphere_μB": 3.3}, "ground_state": {"method": "r²SCAN+U", "program": "dft", "energy_above_hull_meV_per_atom": 34, "magnetic_order": "antiferromagnetic"}, "notes_on_the_results": {"notes": ["In the calculated order, spins are opposed in all of the Mn–Mn pairs at 2.80 Å. The real crystal's pattern can be another.", "It isn't an altermagnet, since a translation takes one spin's atoms to the other's, which makes the two spins' bands the same at every k-point. None of the orders that were searched is one.", "The remaining notes are on the crystal's structure and ground state.", "Learned potentials relaxed some other structures of this formula and put them higher, and DFT didn't calculate them, so one may still be lower."]}}